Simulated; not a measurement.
{"formula": "PdPt3Cu2", "space_group": "Fddd", "property": "plasma frequency and Fermi velocity", "method": {"name": "r²SCAN", "program": "The DFT code and BoltzTraP2 26.3.1", "known_error": "In our tests on 28 metals, its plasma frequencies missed the measured ones by 13% in the median and were mostly too high, most of all in the magnets Fe and FeSn, at 1.7 and 2.6 times the measured."}, "notes": ["BoltzTraP2 interpolated the bands from 1407 irreducible k-points. The sums over the Fermi surface are at 300 K, without spin–orbit coupling. The plasma frequency is Drude's, unscreened. All electrons are taken to have one mean free path λ, which isn't calculated. Correlations that make electrons heavier are left out."], "caution": "The crystal's structure or ground state is in some doubt; see the notes after the results.", "values": {"plasma_frequency_eV": 2.86, "rms_fermi_velocity_1e5_m_per_s": 2.12, "resistivity_times_mean_free_path_1e-16_ohm_m2": 14.9, "lowest_plasma_frequency_eV": 2.49, "highest_plasma_frequency_eV": 3.14, "resistivity_times_mean_free_path_along_best_axis_1e-16_ohm_m2": 12.3, "resistivity_times_mean_free_path_along_worst_axis_1e-16_ohm_m2": 18.8}, "structure": {"origin_choice": 2, "cell": {"a": 5.439, "b": 7.665, "c": 16.276}, "sites": [["Pd", "8a", 0.125, 0.125, 0.125], ["Pt", "8b", 0.125, 0.125, 0.625], ["Pt", "16g", 0.125, 0.125, 0.4608], ["Cu", "16g", 0.125, 0.125, 0.292]], "relaxed_in": "r²SCAN", "starting_structure": "a calculated one from the Alexandria database"}, "ground_state": {"method": "r²SCAN", "program": "dft", "energy_above_hull_meV_per_atom": 24, "magnetic_order": "none"}, "notes_on_the_results": {"notes": ["The plasma frequency is 3.14 eV along c, 2.92 along a and 2.49 along b, with a root mean square of 2.86. On their own k-mesh, these sums have 0.99 states per eV and atom at the Fermi level.", "The resistivity times λ is 12.3 × 10⁻¹⁶ Ω m² along c, 15.1 along a and 18.8 along b, with a harmonic mean of 14.9.", "The remaining notes are on the crystal's structure and ground state.", "Another structure of this formula, one from OQMD in space group P-3m1, lies 17 meV per atom below the crystal."]}, "run_times": {"this_property": ["r²SCAN single point with band energies, 8 runs (12 atoms, 252 k-points): from 9 s (bands at 212 k-points) to 1.9 min (bands at 320 k-points) on 16 vCPUs, summing to 5.8 min.", "BoltzTraP2, band interpolation and Boltzmann transport, 4 runs (12 atoms, 12 bands): from 8 s (212 irreducible k-points) to 16 s (1,407 irreducible k-points) on 4 vCPUs (AMD EPYC), summing to 43 s.", "Together these used 95 vCPU-minutes."]}}